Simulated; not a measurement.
{"formula": "CrFe5Al6", "space_group": "Cmmm", "property": "magnetic ground state among collinear orders", "method": {"name": "r²SCAN", "program": "dft", "known_error": "On metals of V to Ni other than oxides and halides in our tests, it told rightly whether a magnet has a net moment or is an antiferromagnet in 82 of 96, made strong magnets' net moments 14% too large on average, and gave moments to 13 of 22 that have no magnetic order. Its competing phases and elements may have used any of our builds. Put on one zero, their energies agreed within 0.13 meV per atom in nine of ten, but about one magnetic run in fifty ended in another state."}, "notes": ["The moments are spins alone, and a site's is that within a sphere whose radius is about 0.4 of its atom's shortest bond.", "A label such as Fe1 counts that element's sites, in the structure's order.", "The polarisation is averaged over about 0.1 eV.", "Moments that are too large can reverse the polarisation's sign, as they do in iron.", "r²SCAN puts the magnetic metals Cr, Fe and Co too low in energy beside many of their compounds, so one that has been made can seem unstable, most of all where that element is among its competing phases.", "In our tests r²SCAN made most magnetic metals' net moments too large, a few by over half. A weak moment can be several times too large, and even a large one may not be real."], "caution": "Some of these results are doubtful; see the notes after them.", "values": {"magnetic_order": "ferrimagnetic", "kind_of_order_is_decided_in_this_method": true, "net_moment_μB_per_formula_unit": 0.01, "magnetisation_T": 0.0, "site_moments_μB": {"Cr": 2.47, "Fe1": -2.58, "Fe2": 2.43, "Fe3": -2.53}, "spin_polarisation_at_fermi_level_percent": 17, "list_of_orders": [{"order": "spins opposed in all of the Cr–Fe2 pairs at 2.74 Å, all of the Fe1–Fe3 pairs at 2.75 Å, all of the Fe3–Fe3 pairs at 2.76 Å and none of the Cr–Fe1 pairs at 3.39 Å (3.0 μB on Cr)", "energy_meV_per_magnetic_atom": -20}, {"order": "spins opposed in none of the Cr–Fe2 pairs at 2.74 Å, all of the Fe1–Fe3 pairs at 2.75 Å, all of the Fe3–Fe3 pairs at 2.76 Å and all of the Cr–Fe1 pairs at 3.39 Å", "energy_meV_per_magnetic_atom": -16.0}, {"order": "the ground state's order (spins opposed in none of the Cr–Fe2 pairs at 2.74 Å, none of the Fe1–Fe3 pairs at 2.75 Å, none of the Fe3–Fe3 pairs at 2.76 Å and all of the Cr–Fe1 pairs at 3.39 Å)", "energy_meV_per_magnetic_atom": -11.1}, {"order": "parallel spins", "energy_meV_per_magnetic_atom": 0}, {"order": "Cr opposed to Fe (spins opposed in all of the Cr–Fe2 pairs at 2.74 Å, none of the Fe1–Fe3 pairs at 2.75 Å, none of the Fe3–Fe3 pairs at 2.76 Å and all of the Cr–Fe1 pairs at 3.39 Å) (3.0 μB on Cr and 1.5 to 2.3 μB on Fe)", "energy_meV_per_magnetic_atom": 44}]}, "structure": {"cell": {"a": 3.779, "b": 11.369, "c": 7.274}, "sites": [["Cr", "2a", 0, 0, 0], ["Fe", "2d", 0, 0, 0.5], ["Fe", "4i", 0, 0.3295, 0], ["Fe", "4j", 0, 0.3308, 0.5], ["Al", "4l", 0, 0.5, 0.249], ["Al", "8n", 0, 0.1669, 0.2496]], "relaxed_in": "r²SCAN", "starting_structure": "a calculated one from the Alexandria database"}, "ground_state": {"method": "r²SCAN", "program": "dft", "energy_above_hull_meV_per_atom": 35}, "notes_on_the_results": {"notes": ["By their coarse meshes of k-points, the list's energies can be several meV off.", "The crystal's relaxation moved far from the starting structure.", "Spins are parallel out to 2.71 Å, and opposed in all of the Cr–Fe1 pairs at 3.64 Å and in all of the Fe2–Fe3 pairs at 3.64 Å.", "This is the lowest state found from 70 collinear starts. The list's distances and energies, per Cr or Fe atom, are from rougher runs with fewer k-points, on one structure from earlier in the search, far from the final one. With the two compared states relaxed and with the full k-points, this state lies 37 meV per Cr or Fe atom below parallel spins. The order that is lowest in the list ends 34 meV per Cr or Fe atom above this one. The list leaves out further states, from −7.5 up.", "This order ends lower than in the list, after a relaxation that strains the crystal by up to 7.0% and shifts atoms by up to 0.07 Å."]}}